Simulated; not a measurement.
{"formula": "NaZn(CO3)(OH)", "space_group": "Pc", "property": "Seebeck coefficient against doping and temperature", "of": {"carriers": "electrons"}, "method": {"name": "Boltzmann equation at a constant relaxation time, on r²SCAN's bands with spin–orbit coupling", "program": "The DFT code and BoltzTraP2 26.3.1", "known_error": "In our only tests with gaps over 1 eV in r²SCAN, on three oxides and TiCoSb, whose gaps reach 2.2 eV, it fell short of all 14 measured coefficients, typically by a third. Our checks add no k-points between the lines that a note describes, so a value can occasionally be off by several times what they show, above all where many bands cross near an edge, as in a supercell."}, "notes": ["Each mass is that of one parabolic band with as many electrons and the same conductivity or Seebeck coefficient.", "The values without an axis are for grains of all orientations side by side. In so low a symmetry the axes are the conductivity's principal ones, which are found anew at each doping and temperature.", "While one sign of carrier conducts, the coefficient depends on how the relaxation time changes with energy, and not on its length. The second set of values has scattering in proportion to the density of states, which in doped crystals missed measurements by more, nearly always falling short, and sometimes had the wrong sign.", "The highest power factor is sought among the dopings of 10¹⁷ to 10²¹ per cm³ that give the coefficient the carriers' own sign, and leave the Fermi level within 0.5 eV of the gap.", "Doping only moves the Fermi level in the static crystal's bands, which is crude at 10²¹ per cm³. Phonon drag and polarons are left out, and whether the crystal can be so doped or so heated isn't calculated.", "The remaining notes are on the crystal's structure and ground state.", "The gap in r²SCAN is typically 20 to 30% too narrow, by our tests."], "caution": "Some of these results are doubtful; see the notes after them.", "values": {"net_doping_per_cm3": [1e+18, 1e+19, 1e+20, 1e+21], "seebeck_coefficient_microvolt_per_K": {"300 K": [-410, -219, -72, null], "600 K": [-500, -305, -129, null], "900 K": [-554, -357, -172, null]}, "seebeck_coefficient_with_scattering_by_density_of_states_microvolt_per_K": {"300 K": [-365, -178, -47, null], "600 K": [-454, -259, -92, null], "900 K": [-505, -309, -129, null]}, "seebeck_coefficient_by_axis_microvolt_per_K": {"best conducting": {"300 K": [-410, -219, -72, null], "600 K": [-501, -305, -129, null], "900 K": [-554, -357, -172, null]}, "second": {"300 K": [-410, -219, -72, null], "600 K": [-500, -305, -129, null], "900 K": [-554, -357, -172, null]}, "third": {"300 K": [-410, -219, -71, null], "600 K": [-500, -305, -129, null], "900 K": [-554, -357, -172, null]}}, "conductivity_over_relaxation_time_1e18_per_ohm_m_s": {"300 K": [0.053, 0.53, 5.1, null], "600 K": [0.052, 0.52, 5.0, null], "900 K": [0.05, 0.5, 4.9, null]}, "conductivity_over_relaxation_time_by_axis_1e18_per_ohm_m_s": {"best conducting": {"300 K": [0.059, 0.58, 5.7, null], "600 K": [0.057, 0.57, 5.6, null], "900 K": [0.056, 0.56, 5.4, null]}, "second": {"300 K": [0.052, 0.52, 5.0, null], "600 K": [0.051, 0.51, 4.9, null], "900 K": [0.049, 0.49, 4.8, null]}, "third": {"300 K": [0.049, 0.48, 4.7, null], "600 K": [0.047, 0.47, 4.6, null], "900 K": [0.046, 0.46, 4.5, null]}}, "fermi_level_above_the_conduction_band_bottom_eV": {"300 K": [-0.06, 0.01, 0.14, null], "600 K": [-0.17, -0.05, 0.13, null], "900 K": [-0.31, -0.12, 0.1, null]}, "conductivity_mass_in_electron_masses": {"300 K": [0.53, 0.53, 0.55, null], "600 K": [0.54, 0.55, 0.56, null], "900 K": [0.56, 0.56, 0.57, null]}, "seebeck_mass_in_electron_masses": {"300 K": [0.52, 0.52, 0.53, null], "600 K": [0.53, 0.53, 0.53, null], "900 K": [0.53, 0.53, 0.54, null]}, "highest_power_factor_over_relaxation_time_1e10_W_per_m_K2_s": {"300 K": 3.0, "600 K": 8.4, "900 K": 15}, "doping_at_that_power_factor_per_cm3": {"300 K": 3e+19, "600 K": 9e+19, "900 K": 2e+20}, "seebeck_coefficient_at_that_power_factor_microvolt_per_K": {"300 K": -132, "600 K": -134, "900 K": -135}, "gap_of_these_bands_eV": 4.26}, "structure": {"cell": {"a": 3.36, "b": 5.452, "c": 9.245, "beta": 98.29}, "sites": [["Na", "2a", 0, 0.1647, 0], ["Zn", "2a", 0.4215, 0.3421, 0.3855], ["H", "2a", 0.8173, 0.0871, 0.2593], ["C", "2a", 0.4619, 0.2862, 0.6756], ["O", "2a", 0.3901, 0.4725, 0.5891], ["O", "2a", 0.4553, 0.313, 0.8143], ["O", "2a", 0.5397, 0.0774, 0.6235], ["O", "2a", 0.907, 0.1859, 0.3466]], "relaxed_in": "r²SCAN", "starting_structure": "a calculated one from the Open Quantum Materials Database"}, "ground_state": {"method": "r²SCAN", "program": "dft", "energy_above_hull_meV_per_atom": 0, "magnetic_order": "none"}, "notes_on_the_results": {"notes": ["The bands have a gap of 4.26 eV, against a gap of 4.26 eV without spin–orbit coupling.", "Within 0.3 eV of their bottom, the conduction bands have minima at Γ (one valley).", "The sums count the calculated bands' states within 1.2 eV of the band edges, with BoltzTraP2's limit on the Fermi function's argument (fd._FD_XMAX) set to 60. For the second set, our script finds the mean squared velocity at each energy in bins of 0.005 meV, on up to eight randomly shifted k-meshes.", "BoltzTraP2 interpolated the bands from 1,629 k-points that symmetry leaves distinct, and misses further points near the edges by about 1 meV. The crystal's lattice planes lie up to 9.1 Å apart, so each k-point near a band edge was put on a line of 16 across the zone, at right angles to those planes. As a check, the sums were repeated with lines of half as many, and with a Fourier series that is smoother from one line to the next, each time with other random shifts. That changes the given tables of Seebeck coefficients and conductivities by 1% or less, with a coefficient's size taken as at least 86 μV/K and at most 500.", "A null Seebeck coefficient at one doping is where the Fermi level would lie over 0.5 eV beyond the gap, which wasn't calculated."]}, "run_times": {"this_property": ["r²SCAN+SOC single point with band energies, 3 runs (16 atoms, 60 k-points): from 21 s (bands at 46 k-points) to 36 s (bands at 169 k-points) on 16 vCPUs (AMD EPYC), summing to 79 s.", "r²SCAN+SOC single point with band energies, 6 runs (16 atoms, 60 k-points): from 35 s to 2.2 min (both of those: bands at 228 k-points) on 16 vCPUs, summing to 8.4 min.", "BoltzTraP2, band interpolation and Boltzmann transport, 3 runs (16 atoms, 16 bands): from 35 s (822 irreducible k-points) to 44 s (1,629 irreducible k-points) on 4 vCPUs (AMD EPYC), summing to 1.9 min.", "BoltzTraP2, band interpolation and search for valleys (16 atoms, 16 bands, 265 irreducible k-points): 5 s on 4 vCPUs (AMD EPYC).", "Together these used 2.7 vCPU-hours."]}}